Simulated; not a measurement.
{"formula": "Cu2MgSiS4", "space_group": "I-42m", "property": "point defect", "of": {"defect": "P on Si's site"}, "method": {"name": "r²SCAN supercell at one k-point, searched from several starting structures in PBEsol, corrected for its size, and set against HSE06's band edges", "program": "VASP 6.6.1, with our DFT code for the band edges and the permittivity, and pydefect 0.10.1 for the correction"}, "notes": ["The remaining notes are on the crystal's structure and ground state.", "r²SCAN puts Cu's and Ag's filled d levels too high, so such a compound's gap is typically 0.6 to 1.1 eV too narrow, and can close."], "caution": "Some of these results are doubtful; see the notes after them.", "structure": {"cell": {"a": 5.391, "c": 10.228}, "sites": [["Cu", "4d", 0, 0.5, 0.25], ["Mg", "2a", 0, 0, 0], ["Si", "2b", 0, 0, 0.5], ["S", "8i", 0.2249, 0.2249, 0.3742]], "relaxed_in": "r²SCAN", "starting_structure": "a calculated one from the Open Quantum Materials Database"}, "values": {"host_band_gap_eV": 2.98, "stable_charges": [1, 0, -1, -3], "transition_levels": [{"charges": "+1/0", "above_valence_band_eV": 1.76, "below_conduction_band_eV": 1.22}, {"charges": "0/-1", "above_valence_band_eV": 1.88, "below_conduction_band_eV": 1.1}, {"charges": "-1/-3", "above_valence_band_eV": 2.63, "below_conduction_band_eV": 0.34}], "formation_energy_with_fermi_level_at_valence_band_top_eV": {"+1": 0.61, "0": 2.37, "-1": 4.25, "-2": 7.1, "-3": 9.51}, "formation_energy_with_fermi_level_in_mid_gap_eV": 2.1, "growth_for_these_energies": {"favours_the_defect": "most", "chemical_potentials_from_elements_at_0_K_eV": {"P": -0.37, "Si": -0.88}, "in_equilibrium_with": ["elemental Cu", "solid Cu₃SiS₄ from Alexandria", "solid Mg₂SiS₄ from the Materials Project", "solid Cu₂P from Alexandria", "solid MgS from the Materials Project"]}, "unpaired_electrons": {"+1": 0, "0": 1, "-1": 0, "-3": 0}, "capture_of_a_carrier": {"charge_before": 0, "captures": "hole", "zero_phonon_line_eV": 1.76, "relaxation_energy_eV": 0.47, "mean_phonon_energy_meV": 34, "huang_rhys_factor": 13.7, "classical_barrier_to_nonradiative_capture_eV": 0.88, "emission_peak_if_radiative_eV": 1.29, "emission_width_at_300_K_eV": 0.39}}, "ground_state": {"method": "r²SCAN", "program": "our DFT code", "energy_above_hull_meV_per_atom": 3, "magnetic_order": "none"}, "notes_on_the_results": {"notes": ["Charges from +1 to −3 were calculated, in a supercell of 48 atoms whose images lie 9.9 Å apart. There, at one mean-value k-point, away from Γ, VASP relaxed 21 defect structures with PBEsol, and then, with r²SCAN, the best at each charge that the defect held. A relaxation stops, often at its first step in the second functional, once it is predicted to gain under 4 meV more in the first or 8 meV in the second, and that gain is counted. One that runs out of steps may have up to 50 meV left. The size correction (after Kumagai and Oba) uses a static permittivity of 8.2.", "Aligned by the mean electrostatic potential, HSE06's valence-band top lies 0.78 eV below r²SCAN's, and its conduction-band bottom 0.07 eV above r²SCAN's, whose gap is 2.13 eV with the supercell's settings. Unless it is said below, a deep level stays put while those edges move, so its depth changes by that edge's shift.", "The level (−1/−3) takes more than one electron at once (negative U), and there the charge −2 lies 0.22 eV higher.", "At a charge of +1, it has 4 S at 2.10 Å, where Si had 4 S at 2.14 Å. At a charge of 0, with one unpaired electron and 76% of the atoms' spin on one P and four S, it has 4 S at 2.22 Å, where Si had 4 S at 2.14 Å. At a charge of −1, it has 3 S at 2.16 Å, where Si had 4 S at 2.14 Å (of which 1 S is now 3.48 Å away), and lies 1.4 Å off the site. At a charge of −3, it has 2 S at 2.23 Å and 2 Mg at 2.49 to 2.60 Å, where Si had 4 S at 2.14 Å (of which 2 S are now 2.73 to 3.39 Å away), and lies 1.2 Å off the site, and one Mg atom has moved 2.0 Å towards the defect's site.", "These energies put the crystal 3 meV per atom above its competing phases of other formulas, which is within the functional's error, so it is taken as level with them, which narrows the chemical potentials' range or fixes them.", "At a charge of 0 the defect can capture a hole from the valence-band top, which frees 1.76 eV. The atoms then move, by 1.9 amu^½ Å in mass-weighted distance, and give 0.47 eV to phonons, so the emission peaks at 1.29 eV. Of that relaxation, 0.07 eV is the correction for the cell's size, mostly for the ions' polarisation beyond it. The motion and its forces are only those within the cell. By the forces that set off that motion, the phonons' mean energy is 34 meV, and so the Huang–Rhys factor is 14. That makes the band 0.30 eV wide at half its height in the cold, and 0.39 eV at 300 K. The two states' parabolas cross 0.88 eV up, which is the classical barrier to capture without light. Any error in HSE06's gap passes into these energies. Stiff modes rule the phonons' mean energy, so the Huang–Rhys factor is a lower bound. In our tests in GaN, this method's emission peaks were 0.15 to 0.9 eV too low.", "The size correction reaches 1.8 eV, so the energy at a charge of −3 is less sure. The charge 0 is stable by only 0.06 eV, which is within this method's error, so it may not be stable at all. Only the nearest neighbours are listed, so longer bonds may be left out. HSE06 often makes so wide a gap too narrow, by a few tenths of an eV or, in the widest, by over 2 eV, so levels may lie further from one edge or both than is given, and one just inside the true gap may be missed. The edges' error also passes into the formation energies of charged states, and of those with a shallow or localised carrier."], "on_the_method": {"known_error": "Twenty donors' levels were 0.15 eV from measured ones on average, but the seven deeper than 0.1 eV were 0.4 off and the worst 1.4; formation energies were 0.5 eV off for Schottky and Frenkel pairs, nearly all in halides, and a like calculation of neutral oxygen vacancies was 0.8 eV off."}}, "run_times": {"this_property": ["Our DFT code, r²SCAN single point (8 atoms, 75 k-points): 7 s on 4 vCPUs (Intel Xeon).", "Our DFT code, HSE06 single point with band energies (8 atoms, 75 k-points, bands at 4 k-points): 22 s on 16 vCPUs (Intel Xeon).", "Our DFT code, r²SCAN single point with band energies (8 atoms, 147 k-points, bands at 4 k-points): 7 s on 4 vCPUs (Intel Xeon).", "Our DFT code, r²SCAN DFPT Γ-point phonons, permittivity and Born charges with their ground state (8 atoms, 5×5×5 k-mesh, further k-points of its own for the field's response): 21 s on 16 vCPUs (AMD EPYC).", "pydefect, finite-size charge corrections, 24 runs: 2 to 3 s each on 4 vCPUs (AMD EPYC), summing to 60 s.", "Its runs, timed or not, include those on the perfect crystal, and any on an element, but not those behind its hull of competing phases."]}}